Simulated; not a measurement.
{"series": "In through openings in monolayer 1H-MoS₂", "what_changes": "the opening", "about": "These values are gathered from the members' own records, and the series may have further members that aren't given here. A pair of members is compared in the methods that have both. The methods disagree on it if two put it in opposite orders, each by more than any stated margin, and it's otherwise too close to tell if one is within that margin. Signs are counted likewise. A percentage is null where the mean size is within the margin. Agreement between methods doesn't show that they're right.", "quantities": [{"quantity": "the barrier for one neutral atom to pass through, from where it lands on the upper face (0 where it falls into the opening; a low one can hide a deep trap, as it leaves out the energy to get away), in eV", "methods_and_checks": ["Plane-wave PAW DFT in our DFT code, on a neutral, free-standing sheet. r²SCAN+rVV10 (in TaS₂ and NbS₂, rev-vdW-DF2) relaxed the minima and paths, which the learned potential PET-MAD-S 1.6 proposed, and the other functionals are single points at its structures. The barriers are unchecked, as we found no measured one for a metal's passage through a known opening. Against related measurements, mostly on supported sheets or bulk crystals, r²SCAN+rVV10 missed two of our marks. Taking a top under the free atom's energy plus 0.3 eV as passable, it gave 4 of 5 reported outcomes (3 of them inferred with DFT's help), but not the only one that was blocked, Au at bilayer silica. For K on graphene it gave a binding 46% (0.46 eV) stronger, and a height just over 7% lower, than those on graphite, against marks of 25% and 7%. It met our marks on 6 bond lengths in graphene's holes (1.2% off on average; 4 are EXAFS fits of N-doped carbon powders) and on adatoms' sites and magnetism (5 of 6 right, but not Co's site). The search can miss a lower path or minimum. A second one, with other random starts and twice the effort, moved 5 of 58 random cases' barriers by over 0.1 eV: one down by 0.4 eV (53%), and four up by 8 to 14%. Another learned potential led DFT to a barrier over 0.1 eV lower in 2 of 27 (by 4 to 5%), and to such a deeper minimum in 1 of 28 (by 7% of its binding). Cells about twice as large moved 10 barriers by 0.05 eV on average (1.5% of their mean, but 45% of the smallest), and their binding energies by up to 7%, though the cases that depend most on the k-mesh weren't among them. In 4 cases VASP, on the same structures, differed by up to 0.02 eV in the barrier (at most 8%) and up to 0.13 eV in the binding energy (29% of that one)."], "members": [{"member": "Nb in place of one Mo", "r²SCAN+rVV10": 8.08, "HSE06+rVV10": 7.7, "rev-vdW-DF2": 8.11, "RPBE": 8.41}, {"member": "O in place of both S atoms of one column", "r²SCAN+rVV10": 6.62, "HSE06+rVV10": 5.88, "rev-vdW-DF2": 6.76, "RPBE": 7.08}, {"member": "O in place of one S of the upper face", "r²SCAN+rVV10": 6.87, "HSE06+rVV10": 6.18, "rev-vdW-DF2": 7.01, "RPBE": 7.29}, {"member": "Re in place of one Mo", "r²SCAN+rVV10": 5.87, "HSE06+rVV10": 5.53, "rev-vdW-DF2": 5.97, "RPBE": 6.26}, {"member": "a 21.8° tilt boundary of pentagons and heptagons, with Mo–Mo bonds", "r²SCAN+rVV10": 3.07, "HSE06+rVV10": 2.68, "rev-vdW-DF2": 3.24, "RPBE": 3.6}, {"member": "a 21.8° tilt boundary of pentagons and heptagons, with S–S bonds", "r²SCAN+rVV10": 2.06, "HSE06+rVV10": 1.99, "rev-vdW-DF2": 2.23, "RPBE": 2.43}, {"member": "no defect", "r²SCAN+rVV10": 6.87, "HSE06+rVV10": 6.37, "rev-vdW-DF2": 6.95, "RPBE": 7.27}, {"member": "one Mo vacancy", "note": "A trap lies on the path, out of which the atom has to climb about 1.8 eV in r²SCAN+rVV10, more than the barrier from above. A negative barrier means that those single points put the top's structure under the landing's, so that they show no barrier at that structure. In r²SCAN+rVV10 the opening holds the atom 3.6 eV more tightly than the perfect sheet does, so getting away costs more than passing.", "r²SCAN+rVV10": 0.01, "HSE06+rVV10": -0.01, "rev-vdW-DF2": 0.06, "RPBE": 0.11}, {"member": "one S vacancy in the upper face", "r²SCAN+rVV10": 6.69, "HSE06+rVV10": 6.42, "rev-vdW-DF2": 6.75, "RPBE": 6.88}, {"member": "two S vacancies, one in each face and as close as they can be", "r²SCAN+rVV10": 4.25, "HSE06+rVV10": 3.5, "rev-vdW-DF2": 4.47, "RPBE": 4.92}, {"member": "two neighbouring S vacancies in the upper face", "r²SCAN+rVV10": 4.82, "HSE06+rVV10": 4.71, "rev-vdW-DF2": 4.95, "RPBE": 5.24}, {"member": "a vacancy of one Mo and three of its S neighbours (cut from the upper face)", "note": "In r²SCAN+rVV10 the opening holds the atom 1.2 eV more tightly than the perfect sheet does, so getting away costs more than passing.", "r²SCAN+rVV10": 0.57, "HSE06+rVV10": 0.54, "rev-vdW-DF2": 0.78, "RPBE": 0.84}, {"member": "two neighbouring empty S columns", "r²SCAN+rVV10": 2.8, "HSE06+rVV10": 2.37, "rev-vdW-DF2": 3.11, "RPBE": 3.46}, {"member": "three empty S columns about one ring", "r²SCAN+rVV10": 2.27, "HSE06+rVV10": 1.84, "rev-vdW-DF2": 2.42, "RPBE": 2.96}, {"member": "a vacancy of one Mo and all its six S neighbours", "note": "From above the atom relaxes as far as it does from below, so no barrier was found on the way in. What holds it back is the depth of its minimum. In r²SCAN+rVV10 the opening holds the atom 4.9 eV more tightly than the perfect sheet does, so getting away costs more than passing. ", "r²SCAN+rVV10": 0.0}], "agreement": {"margin": 0.1, "all methods": {"on_each_member's_sign": {"agree": 13, "disagree": 0, "too_close_to_tell": 1}, "on_each_pair's_order": {"agree": 86, "disagree": 3, "too_close_to_tell": 2}}, "HSE06+rVV10 against r²SCAN+rVV10": {"on_each_member's_sign": {"agree": 13, "disagree": 0, "too_close_to_tell": 1}, "on_each_pair's_order": {"agree": 86, "disagree": 2, "too_close_to_tell": 3}, "mean_difference": -0.368, "mean_absolute_difference_as_percent_of_the_mean_size": 8.5, "mean_absolute_difference_in_changes_between_members_as_percent_of_their_mean_size": 9.7}, "rev-vdW-DF2 against r²SCAN+rVV10": {"on_each_member's_sign": {"agree": 13, "disagree": 0, "too_close_to_tell": 1}, "on_each_pair's_order": {"agree": 89, "disagree": 0, "too_close_to_tell": 2}, "mean_difference": 0.14, "mean_absolute_difference_as_percent_of_the_mean_size": 3.2, "mean_absolute_difference_in_changes_between_members_as_percent_of_their_mean_size": 2.9}, "RPBE against r²SCAN+rVV10": {"on_each_member's_sign": {"agree": 13, "disagree": 0, "too_close_to_tell": 1}, "on_each_pair's_order": {"agree": 89, "disagree": 0, "too_close_to_tell": 2}, "mean_difference": 0.421, "mean_absolute_difference_as_percent_of_the_mean_size": 9.7, "mean_absolute_difference_in_changes_between_members_as_percent_of_their_mean_size": 6.7}}}, {"quantity": "the atom's binding energy in the deepest minimum that was found at the opening with the sheet's atoms in their places, from the free atom (positive where it binds), in eV", "methods_and_checks": ["Plane-wave PAW DFT in our DFT code, on a neutral, free-standing sheet. r²SCAN+rVV10 (in TaS₂ and NbS₂, rev-vdW-DF2) relaxed the minima and paths, which the learned potential PET-MAD-S 1.6 proposed, and the other functionals are single points at its structures. The barriers are unchecked, as we found no measured one for a metal's passage through a known opening. Against related measurements, mostly on supported sheets or bulk crystals, r²SCAN+rVV10 missed two of our marks. Taking a top under the free atom's energy plus 0.3 eV as passable, it gave 4 of 5 reported outcomes (3 of them inferred with DFT's help), but not the only one that was blocked, Au at bilayer silica. For K on graphene it gave a binding 46% (0.46 eV) stronger, and a height just over 7% lower, than those on graphite, against marks of 25% and 7%. It met our marks on 6 bond lengths in graphene's holes (1.2% off on average; 4 are EXAFS fits of N-doped carbon powders) and on adatoms' sites and magnetism (5 of 6 right, but not Co's site). The search can miss a lower path or minimum. A second one, with other random starts and twice the effort, moved 5 of 58 random cases' barriers by over 0.1 eV: one down by 0.4 eV (53%), and four up by 8 to 14%. Another learned potential led DFT to a barrier over 0.1 eV lower in 2 of 27 (by 4 to 5%), and to such a deeper minimum in 1 of 28 (by 7% of its binding). Cells about twice as large moved 10 barriers by 0.05 eV on average (1.5% of their mean, but 45% of the smallest), and their binding energies by up to 7%, though the cases that depend most on the k-mesh weren't among them. In 4 cases VASP, on the same structures, differed by up to 0.02 eV in the barrier (at most 8%) and up to 0.13 eV in the binding energy (29% of that one)."], "members": [{"member": "Nb in place of one Mo", "r²SCAN+rVV10": 3.29, "HSE06+rVV10": 3.48, "rev-vdW-DF2": 3.18, "RPBE": 2.62}, {"member": "O in place of both S atoms of one column", "r²SCAN+rVV10": 1.85, "HSE06+rVV10": 1.94, "rev-vdW-DF2": 1.67, "RPBE": 0.96}, {"member": "O in place of one S of the upper face", "r²SCAN+rVV10": 1.86, "HSE06+rVV10": 1.94, "rev-vdW-DF2": 1.67, "RPBE": 0.93}, {"member": "Re in place of one Mo", "r²SCAN+rVV10": 1.67, "HSE06+rVV10": 1.83, "rev-vdW-DF2": 1.63, "RPBE": 1.06}, {"member": "a 21.8° tilt boundary of pentagons and heptagons, with Mo–Mo bonds", "r²SCAN+rVV10": 2.87, "HSE06+rVV10": 3.09, "rev-vdW-DF2": 2.67, "RPBE": 2.0}, {"member": "a 21.8° tilt boundary of pentagons and heptagons, with S–S bonds", "r²SCAN+rVV10": 2.54, "HSE06+rVV10": 2.76, "rev-vdW-DF2": 2.34, "RPBE": 1.76}, {"member": "no defect", "r²SCAN+rVV10": 1.4, "HSE06+rVV10": 1.49, "rev-vdW-DF2": 1.27, "RPBE": 0.67}, {"member": "one Mo vacancy", "r²SCAN+rVV10": 5.03, "HSE06+rVV10": 5.79, "rev-vdW-DF2": 4.09, "RPBE": 3.32}, {"member": "one S vacancy in the upper face", "r²SCAN+rVV10": 2.63, "HSE06+rVV10": 2.86, "rev-vdW-DF2": 2.45, "RPBE": 1.79}, {"member": "two S vacancies, one in each face and as close as they can be", "r²SCAN+rVV10": 2.56, "HSE06+rVV10": 2.78, "rev-vdW-DF2": 2.4, "RPBE": 1.75}, {"member": "two neighbouring S vacancies in the upper face", "r²SCAN+rVV10": 2.63, "HSE06+rVV10": 2.84, "rev-vdW-DF2": 2.48, "RPBE": 1.84}, {"member": "a vacancy of one Mo and three of its S neighbours (cut from the upper face)", "r²SCAN+rVV10": 2.65, "HSE06+rVV10": 2.79, "rev-vdW-DF2": 2.53, "RPBE": 1.91}, {"member": "two neighbouring empty S columns", "r²SCAN+rVV10": 2.86, "HSE06+rVV10": 3.14, "rev-vdW-DF2": 2.68, "RPBE": 2.06}, {"member": "three empty S columns about one ring", "r²SCAN+rVV10": 3.44, "HSE06+rVV10": 3.47, "rev-vdW-DF2": 3.4, "RPBE": 2.71}, {"member": "a vacancy of one Mo and all its six S neighbours", "r²SCAN+rVV10": 6.34, "HSE06+rVV10": 6.57, "rev-vdW-DF2": 6.09, "RPBE": 5.3}], "agreement": {"margin": 0.1, "all methods": {"on_each_member's_sign": {"agree": 15, "disagree": 0}, "on_each_pair's_order": {"agree": 89, "disagree": 1, "too_close_to_tell": 15}}, "HSE06+rVV10 against r²SCAN+rVV10": {"on_each_member's_sign": {"agree": 15, "disagree": 0}, "on_each_pair's_order": {"agree": 92, "disagree": 0, "too_close_to_tell": 13}, "mean_difference": 0.21, "mean_absolute_difference_as_percent_of_the_mean_size": 7.2, "mean_absolute_difference_in_changes_between_members_as_percent_of_their_mean_size": 11.4}, "rev-vdW-DF2 against r²SCAN+rVV10": {"on_each_member's_sign": {"agree": 15, "disagree": 0}, "on_each_pair's_order": {"agree": 92, "disagree": 0, "too_close_to_tell": 13}, "mean_difference": -0.205, "mean_absolute_difference_as_percent_of_the_mean_size": 7.0, "mean_absolute_difference_in_changes_between_members_as_percent_of_their_mean_size": 12.3}, "RPBE against r²SCAN+rVV10": {"on_each_member's_sign": {"agree": 15, "disagree": 0}, "on_each_pair's_order": {"agree": 90, "disagree": 1, "too_close_to_tell": 14}, "mean_difference": -0.863, "mean_absolute_difference_as_percent_of_the_mean_size": 29.7, "mean_absolute_difference_in_changes_between_members_as_percent_of_their_mean_size": 17.3}}}]}